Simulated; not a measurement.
{"formula": "BaCoSbO5", "space_group": "C2/c", "property": "effective masses", "method": {"name": "r²SCAN+U without spin–orbit coupling or phonons, as the bare bands' conductivity masses, averaged over each edge's carriers at 300 K", "program": "The DFT code and BoltzTraP2 26.3.1"}, "notes": ["A carrier's mass is the harmonic mean over directions.", "The distance to the next band is the least at one k-point, among the states within 0.1 eV of the edge.", "The moments are held in their order, which a real crystal may have lost at 300 K. Another order, even of nearly the same energy, can halve or double a heavy mass.", "These masses can depend strongly on the U, and with the same U two codes differed by a quarter in one of our tests. Real carriers in such a crystal may hop as small polarons, which are left out.", "The remaining notes are on the crystal's structure and ground state.", "In our tests on oxides, the gap in r²SCAN with a U missed measured ones by 0.5 eV on average, and was about as often too wide as too narrow.", "r²SCAN+U can choose the wrong magnetic order, or give one to a crystal that really has none."], "caution": "Some of these results are doubtful; see the notes after them.", "values": {"electron_mass_mₑ": 12, "electron_masses_by_direction_mₑ": {"at 7° from the normal to the bc plane": 9.0, "along b": 10, "at 7° from c": 23}, "electron_density_of_states_mass_mₑ": 7.2, "effective_density_of_conduction_states_at_300_K_per_cm3": 4.9e+20, "distance_to_the_next_conduction_band_of_its_spin_eV": 0.0, "hole_mass_mₑ": 3.3, "hole_masses_by_direction_mₑ": {"along a": 1.5, "along b": 6.2, "normal to the ab plane": 18}, "hole_density_of_states_mass_mₑ": 4.4, "effective_density_of_valence_states_at_300_K_per_cm3": 2.3e+20, "distance_to_the_next_valence_band_of_its_spin_eV": 0.0}, "structure": {"cell": {"a": 6.879, "b": 9.625, "c": 7.419, "beta": 111.55}, "sites": [["Ba", "4e", 0, 0.3358, 0.25], ["Co", "4e", 0, 0.6866, 0.25], ["Sb", "4a", 0, 0, 0], ["O", "4e", 0, 0.0643, 0.25], ["O", "8f", 0.088, 0.1909, 0.5964], ["O", "8f", 0.1975, 0.4331, 0.9192]], "relaxed_in": "r²SCAN+U (U = 2.3 eV on Co)", "starting_structure": "a calculated one from the Alexandria database"}, "ground_state": {"method": "r²SCAN+U", "program": "dft", "energy_above_hull_meV_per_atom": 75, "magnetic_order": "antiferromagnetic"}, "notes_on_the_results": {"notes": ["The gap of these bands, 1.54 eV, is well under HSE06's, 2.94, but HSE06 can overstate the gaps of such compounds, so either may be the nearer.", "The magnetic cell is twice as large as the crystal's primitive cell. That folds the bands, so the next band can be the same one, brought from another wavevector."], "on_the_method": {"known_error": "We have no test on magnets or on bands as narrow as its electrons' and holes', whose masses depend strongly on the functional and the U, and whose real carriers often hop as small polarons."}}, "run_times": {"this_property": ["r²SCAN+U single point with band energies, 4 runs (32 atoms, 90 k-points, spin-polarised): from 55 s (bands at 40 k-points) to 2.5 min (bands at 252 k-points) on 16 vCPUs (AMD EPYC), summing to 8.3 min.", "BoltzTraP2, band interpolation and Boltzmann transport (32 atoms, 16 bands, 252 irreducible k-points): 4 s on 4 vCPUs (AMD EPYC).", "Together these used 2.2 vCPU-hours."]}}